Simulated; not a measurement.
{"formula": "ZrNbAl6", "space_group": "P4/mmm", "property": "Bader charges", "method": {"name": "r²SCAN, with Bader's analysis of the density", "program": "our DFT code", "known_error": "In our tests on over 100 crystals, our DFT code's and VASP's mean charges of an element differed by 0.01 e in the median, and by about 0.3 e at most, in perchlorates, where our DFT code's match a calculation with all the electrons."}, "notes": ["Sites are numbered by element in the order of the structure's list, and are given only where an element's atoms differ by 0.05 e or more.", "A Bader charge is not an oxidation state: in a salt it's usually smaller, and in an alloy it also counts how the atoms share the space.", "Our own script averages the atoms' charges, and gives any maximum of the density on a bond between two like atoms of a non-metal or metalloid to those atoms.", "Electrons between the atoms, as in an electride, count as an atom's unless the density has a maximum there."], "structure": {"cell": {"a": 3.883, "c": 8.804}, "sites": [["Zr", "1a", 0, 0, 0], ["Nb", "1d", 0.5, 0.5, 0.5], ["Al", "1b", 0, 0, 0.5], ["Al", "1c", 0.5, 0.5, 0], ["Al", "4i", 0, 0.5, 0.2562]], "relaxed_in": "r²SCAN", "starting_structure": "a calculated one from the Materials Project"}, "values": {"mean_charges_e": {"Zr": 0.81, "Nb": -0.41, "Al": -0.07}, "charges_of_unlike_sites_e": {"Al1": 0.23, "Al2": -0.28, "Al3": -0.09}, "mean_basin_volumes_Å3": {"Zr": 16.3, "Nb": 20.7, "Al": 16.0}}, "ground_state": {"method": "r²SCAN", "program": "our DFT code", "energy_above_hull_meV_per_atom": 22, "magnetic_order": "none"}, "run_times": {"this_property": ["Our DFT code, r²SCAN single point with Bader charges (8 atoms, 648 k-points): 18 s on 4 vCPUs (AMD EPYC)."]}}